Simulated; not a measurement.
{"series": "Guests put into the same voids of amorphous Ru₇₀Ta₃₀, in which only the guest changes", "guest": "Pt", "host": "amorphous Ru₇₀Ta₃₀", "what": "One extra Pt atom, put in turn into each cell's roomiest void and the roomiest that lies 4.5 Å or more from that, and the lowest way that was found out of the place in which it comes to rest. That can be the site of a host atom, which it has pushed away. These are single hops, often uphill or with neighbours moving too, and not a path across the film.", "method": "Plane-wave PAW DFT in our DFT code, in neutral cells at the host's own lattice, with a Gaussian smearing of 0.1 eV and no vibrational terms. r²SCAN relaxed the atoms to about 0.025 eV/Å, and ran climbing-image elastic bands to 0.06, at the one k-point (¼, ¼, ¼) and without the program's default test that a top has only one unstable direction. Its energies are single points with a search for lower electronic states, on a shifted 2×2×2 mesh, with a smooth cutoff centred on 570 eV, and are extrapolated to no smearing. PBEsol and RPBE have the same structures, scaled to the host's volume in that functional, with no relaxation or search of their own, so a very low barrier can come out negative. They start from r²SCAN's state, or for a foreign guest from V to Ni afresh, with a moment on it.", "search": "The learned potential PET-MAD-S 1.6 let the guest fall, up to six times, to any lower state that it found within 2 Å or behind a barrier under 0.3 eV. It then pulled it in up to 16 directions until it rested in a well 2 Å or more away, and relaxed up to six of those paths. r²SCAN ran up to four of the lowest. From r²SCAN's start, another learned potential then made bands to up to 32 points around the guest, and r²SCAN ran up to three of the lowest. Where r²SCAN met a lower start, both searches proposed again from there, for up to six rounds in all. r²SCAN's lowest band from the last start that moves the guest 1.8 Å or more is given, with any that ends in a well preferred.", "definitions": "The solution energy is the cell's with the guest, less the host's and that of an atom of the guest's element. Where the host relaxed to a lower state once the guest was taken out, that state is the reference (host_settled_by_eV). The barrier is the path's top over its start, and the top over the element is the sum of those two. Any settling of the glass along the path counts in its top and end. An element's reference is its crystal, relaxed in each functional: face-centred cubic Pt. A rate is (kT/h) exp(−barrier/kT), with that prefactor assumed, for a guest that is already at the start. It ignores the hop back, and so is no rate of diffusion. Neighbours lie within 0.45 Å of the sum of the two covalent radii. Charges and volumes are Bader's, and are null where the program warned of unstable basins at or beside the guest, and for Be, whose charges proved erratic. Moments are Hirshfeld's, and in a host that is otherwise no magnet a small one on the cell alone may be an artefact. atoms_near lists those within 3.6 Å of the guest, by their x, y and z from it in Å. band is at the one k-point, and gives each image's distance of the guest from its start in Å, and its energy in eV. Of the other bands, an unfinished one was usually stopped as too high, so its top is no saddle, and one to no well ends under 0.05 eV below its top. band's_warnings are the program's own codes. estimated_change_at_a_relaxed_volume_eV comes from the pressures and the bulk modulus, and isn't included in any value.", "lab_check": "This missed its check. In 16 scored cases in glasses of metals alone, the main method's mean barrier was on average 48% from the measured activation energy of diffusion (Hahn et al., 1987; Dörner and Mehrer, 1991; Sharma et al., 1994; Faupel et al., 2003; Rigoni et al., 2024), and too low in all, where our mark was 20%. So these single hops' barriers and rates shouldn't be taken for those of long-range diffusion. Changes between guests in one glass were off by a mean of 0.18 eV, or 65% of their measured size, and 8 of the 8 over 0.3 eV had the right sign. Ag's mean barrier in CuZr was 32% over a doubtful measurement that we had set aside beforehand. No solution energy was checked.", "known_errors": "Sites differ, so in nitrides and carbides a case's mean solution energy has a standard error of about 0.24 eV (34% of its typical size), and its mean barrier one of 0.23 eV (18%). In other hosts those are 0.16 eV (26%) and 0.18 eV (16%). A missed path leaves a barrier too high, and a missed site leaves a solution energy too high and usually its barrier too low. A settling of the glass that no run exposed counts as binding, and leaves a solution energy too low. The later rounds of the search lowered the first round's top by over 0.1 eV in 161 of 791 voids. In 5% of hops the motion across the top is chiefly the host's, so the barrier of the guest's own step may differ. In 15 cases, a search twice as hard from another seed moved 90 solution energies by a mean of 0.24 eV (31% of their mean size): 22 down and 14 up by over 0.1 eV, and at worst by 2.0. It moved 88 barriers by a mean of 0.29 eV (22% of their mean size): 22 down and 24 up by over 0.1 eV, and at worst by 2.5. It moved those 15 cases' mean barriers by a mean of 0.16 eV (12% of their mean size). Going from the one k-point to the mesh moved 1309 barriers of voids and vacancies by a mean of 0.05 eV (5% of their mean size), and a 3×3×3 mesh then moved 16 voids' barriers by a mean of 0.02 eV (1% of their mean size). VASP's r²SCAN, on the same structures, differed from 23 barriers by a mean of 0.005 eV (0.5% of their mean size). The test of a top's order left 13 voids' barriers unchanged, 12 of them in metallic glasses. Three more, in trial cells of nitrides, gave no comparison, as the repeat found a lower start. No larger cell was tried.", "the_host": {"cells": "3 periodic cells with no surface, chosen from four or five for a low energy and no strong Bragg peak, though so small a cell can be partly ordered or demixed. Learned potentials quenched them from the melt (NEP89, under 1 GPa, at about 100 K/ps; PET-MAD-S 1.6 at about 60 K/ps). The learned PET-MAD-S 1.6 annealed each briefly and kept whichever of 460 or more local disturbances, swaps of unlike atoms among them, lowered it, and r²SCAN relaxed it to about zero stress. Such a glass can still settle further, and a deposited film can be more porous, less pure or crystalline.", "atoms_in_a_cell": {"Ru": 70, "Ta": 30}, "in_r²SCAN_without_spin": {"density_g_cm3": 13.65, "one_cell's_rough_bulk_modulus_GPa": 280, "states_at_the_Fermi_level_per_eV_and_atom": 0.82, "mean_Bader_charges_e": {"Ru": -0.55, "Ta": 1.28}}}, "over_the_voids": {"solution_energy_eV": {"count": 6, "r²SCAN's_range": [-1.02, -0.07], "r²SCAN's_standard_error": 0.18, "methods'_agreement_beyond_0.05_eV": {"on_each_member's_sign": {"agree": 5, "disagree": 0, "too_close_to_tell": 1}, "on_each_pair's_order": {"agree": 12, "disagree": 1, "too_close_to_tell": 2}}}, "barrier_eV": {"count": 6, "r²SCAN's_range": [0.74, 2.8], "r²SCAN's_standard_error": 0.32, "methods'_agreement_beyond_0.05_eV": {"on_each_member's_sign": {"agree": 6, "disagree": 0}, "on_each_pair's_order": {"agree": 13, "disagree": 0, "too_close_to_tell": 2}}}, "top_over_the_element_eV": {"count": 6, "r²SCAN's_range": [0.48], "r²SCAN's_standard_error": 0.35, "methods'_agreement_beyond_0.05_eV": {"on_each_member's_sign": {"agree": 6, "disagree": 0}, "on_each_pair's_order": {"agree": 14, "disagree": 0, "too_close_to_tell": 1}}}}, "voids": [{"cell": 1, "took_the_site_of_a_host_atom": "Ru", "solution_energy_eV": {"r²SCAN": -0.08, "PBEsol": -0.03, "RPBE": -0.07}, "end_over_start_eV": {"PBEsol": -0.14, "RPBE": -0.12}, "log10_of_the_hop's_rate_per_s": {"100 °C": {"r²SCAN": -24.5, "PBEsol": -24.3, "RPBE": -21.9, "spread": 2.6}, "400 °C": {"r²SCAN": -7.6, "PBEsol": -7.5, "RPBE": -6.2, "spread": 1.4}}, "in_r²SCAN": {"start's_distance_from_the_void_Å": 2.3, "at_the_start": {"neighbours": {"Ru": {"count": 7, "shortest_Å": 2.69, "mean_Å": 2.8}, "Ta": {"count": 5, "shortest_Å": 2.6, "mean_Å": 2.87}}, "charge_e": -1.23, "volume_Å³": 18.9, "moment_μB": 0.0}, "host_atoms_displaced_over_1_Å_at_the_start": {"Ru": 2, "Ta": 1}, "rise_in_the_cell's_pressure_on_insertion_GPa": 2.86, "estimated_change_at_a_relaxed_volume_eV": {"solution_energy": -0.14, "barrier": -0.1}, "at_the_top": {"neighbours": {"Ru": {"count": 6, "shortest_Å": 2.57, "mean_Å": 2.68}, "Ta": {"count": 4, "shortest_Å": 2.75, "mean_Å": 2.77}}, "charge_e": -1.07, "volume_Å³": 18.8, "moment_μB": 0.0}, "moving_most_across_the_top": "Ru, 2.7 Å from the guest", "at_the_end": {"neighbours": {"Ru": {"count": 6, "shortest_Å": 2.69, "mean_Å": 2.81}, "Ta": {"count": 6, "shortest_Å": 2.73, "mean_Å": 2.89}}, "charge_e": -1.12, "volume_Å³": 19.1, "moment_μB": 0.0}, "jump_Å": 2.63, "neighbours_left_behind": 7, "other_atoms_that_moved_over_1_Å": ["Ru 2.8", "Ru 2.7"], "band": [[0.0, 0.0], [0.1, 0.2], [0.3, 0.79], [0.7, 2.22], [0.9, 2.74], [1.3, 2.7], [1.9, 2.2], [2.4, 1.49], [2.4, 1.15], [2.5, 0.57], [2.6, -0.16]], "other_bands'_tops_eV": ["2.75", "2.95", "3.96 (unfinished)", "4.01 (unfinished)", "4.34 (unfinished)"], "moved_with_spin": false, "rise_in_the_cell's_pressure_from_start_to_top_GPa": 0.87}}, {"cell": 1, "took_the_site_of_a_host_atom": "Ru", "solution_energy_eV": {"r²SCAN": -0.21, "PBEsol": -0.11, "RPBE": -0.18}, "barrier_eV": {"r²SCAN": 1.67, "PBEsol": 1.61, "RPBE": 1.55}, "top_over_the_element_eV": {"r²SCAN": 1.46, "PBEsol": 1.49, "RPBE": 1.37}, "end_over_start_eV": {"r²SCAN": 0.78, "PBEsol": 0.73, "RPBE": 0.7}, "log10_of_the_hop's_rate_per_s": {"100 °C": {"r²SCAN": -9.7, "PBEsol": -8.8, "RPBE": -8.0, "spread": 1.7}, "400 °C": {"r²SCAN": 0.6, "PBEsol": 1.1, "RPBE": 1.6, "spread": 1.0}}, "in_r²SCAN": {"start's_distance_from_the_void_Å": 2.2, "at_the_start": {"neighbours": {"Ru": {"count": 9, "shortest_Å": 2.7, "mean_Å": 2.94}, "Ta": {"count": 4, "shortest_Å": 2.63, "mean_Å": 2.74}}, "charge_e": -1.12, "volume_Å³": 19.1, "moment_μB": 0.0}, "host_atoms_displaced_over_1_Å_at_the_start": {"Ru": 2, "Ta": 1}, "rise_in_the_cell's_pressure_on_insertion_GPa": 2.81, "estimated_change_at_a_relaxed_volume_eV": {"solution_energy": -0.14, "barrier": -0.03}, "at_the_top": {"neighbours": {"Ru": {"count": 7, "shortest_Å": 2.56, "mean_Å": 2.72}, "Ta": {"count": 4, "shortest_Å": 2.61, "mean_Å": 2.95}}, "charge_e": -1.03, "volume_Å³": 18.6, "moment_μB": 0.0}, "moving_most_across_the_top": "Ru, 2.6 Å from the guest", "at_the_end": {"neighbours": {"Ru": {"count": 9, "shortest_Å": 2.62, "mean_Å": 2.84}, "Ta": {"count": 3, "shortest_Å": 2.77, "mean_Å": 2.82}}, "charge_e": -0.95, "volume_Å³": 18.8, "moment_μB": 0.0}, "jump_Å": 2.24, "neighbours_left_behind": 5, "other_atoms_that_moved_over_1_Å": ["Ru 2.5", "Ta 2.1", "Ru 1.9", "Ru 1.5", "Ta 1.4"], "band": [[0.0, 0.0], [0.1, 0.06], [0.1, 0.46], [0.3, 1.14], [0.8, 1.67], [1.1, 1.51], [1.5, 1.53], [1.7, 1.53], [1.9, 1.49], [2.2, 0.96], [2.2, 0.72]], "other_bands'_tops_eV": ["2.21 (unfinished)", "3.07 (unfinished)", "3.64 (unfinished)"], "moved_with_spin": false, "rise_in_the_cell's_pressure_from_start_to_top_GPa": 0.28}}, {"cell": 2, "solution_energy_eV": {"r²SCAN": -0.97, "PBEsol": -1.04, "RPBE": -0.92}, "barrier_eV": {"r²SCAN": 2.05, "PBEsol": 2.11, "RPBE": 1.87}, "top_over_the_element_eV": {"r²SCAN": 1.08, "PBEsol": 1.06, "RPBE": 0.95}, "end_over_start_eV": {"r²SCAN": 0.59, "PBEsol": 0.8, "RPBE": 0.65}, "log10_of_the_hop's_rate_per_s": {"100 °C": {"r²SCAN": -14.8, "PBEsol": -15.6, "RPBE": -12.4, "spread": 3.2}, "400 °C": {"r²SCAN": -2.2, "PBEsol": -2.6, "RPBE": -0.9, "spread": 1.7}}, "in_r²SCAN": {"start's_distance_from_the_void_Å": 0.6, "at_the_start": {"neighbours": {"Ru": {"count": 6, "shortest_Å": 2.62, "mean_Å": 2.74}, "Ta": {"count": 5, "shortest_Å": 2.5, "mean_Å": 2.75}}, "charge_e": -1.23, "volume_Å³": 18.2, "moment_μB": 0.0}, "host_atoms_displaced_over_1_Å_at_the_start": {"Ru": 1}, "rise_in_the_cell's_pressure_on_insertion_GPa": 2.48, "estimated_change_at_a_relaxed_volume_eV": {"solution_energy": -0.11, "barrier": -0.12}, "at_the_top": {"neighbours": {"Ru": {"count": 5, "shortest_Å": 2.55, "mean_Å": 2.65}, "Ta": {"count": 5, "shortest_Å": 2.6, "mean_Å": 2.89}}, "charge_e": -1.11, "volume_Å³": 19.1, "moment_μB": 0.0, "atoms_near": "Ru -1.17 1.80 1.37; Ru 1.70 -0.35 -1.87; Ru -0.60 2.14 -1.29; Ta -0.21 -2.46 -0.81; Ta 0.24 -0.83 2.48; Ru 1.96 -1.65 0.64; Ta -2.75 0.71 -0.28; Ta -1.09 -0.08 -2.68; Ru -2.18 -1.09 1.66; Ta 2.68 1.04 1.90"}, "moving_most_across_the_top": "the guest", "at_the_end": {"neighbours": {"Ru": {"count": 6, "shortest_Å": 2.66, "mean_Å": 2.76}, "Ta": {"count": 5, "shortest_Å": 2.66, "mean_Å": 2.72}}, "charge_e": -1.26, "volume_Å³": 18.6, "moment_μB": 0.0}, "jump_Å": 2.51, "neighbours_left_behind": 5, "other_atoms_that_moved_over_1_Å": ["Ta 2.3", "Ru 2.0", "Ta 1.2"], "band": [[0.0, 0.0], [0.2, 0.36], [0.4, 1.23], [0.9, 1.86], [1.6, 2.04], [1.9, 1.97], [2.3, 1.92], [2.5, 1.63], [2.5, 1.18], [2.5, 1.06], [2.5, 0.7]], "other_bands'_tops_eV": ["2.05", "2.12", "2.38 (unfinished)", "2.55 (unfinished)", "2.60 (unfinished)"], "moved_with_spin": false, "rise_in_the_cell's_pressure_from_start_to_top_GPa": 1.16}}, {"cell": 2, "took_the_site_of_a_host_atom": "Ru", "solution_energy_eV": {"r²SCAN": -0.64, "PBEsol": -0.75, "RPBE": -0.62}, "barrier_eV": {"r²SCAN": 2.8, "PBEsol": 2.98, "RPBE": 2.65}, "top_over_the_element_eV": {"r²SCAN": 2.16, "PBEsol": 2.23, "RPBE": 2.03}, "end_over_start_eV": {"r²SCAN": -0.08, "PBEsol": -0.06, "RPBE": -0.05}, "log10_of_the_hop's_rate_per_s": {"100 °C": {"r²SCAN": -24.9, "PBEsol": -27.3, "RPBE": -22.9, "spread": 4.4}, "400 °C": {"r²SCAN": -7.8, "PBEsol": -9.1, "RPBE": -6.7, "spread": 2.4}}, "in_r²SCAN": {"start's_distance_from_the_void_Å": 1.7, "at_the_start": {"neighbours": {"Ru": {"count": 9, "shortest_Å": 2.56, "mean_Å": 2.79}, "Ta": {"count": 3, "shortest_Å": 2.75, "mean_Å": 2.85}}, "charge_e": -0.86, "volume_Å³": 17.8, "moment_μB": 0.0}, "host_atoms_displaced_over_1_Å_at_the_start": {"Ru": 2}, "rise_in_the_cell's_pressure_on_insertion_GPa": 2.31, "estimated_change_at_a_relaxed_volume_eV": {"solution_energy": -0.09, "barrier": -0.12}, "at_the_top": {"neighbours": {"Ru": {"count": 7, "shortest_Å": 2.49, "mean_Å": 2.73}, "Ta": {"count": 3, "shortest_Å": 2.43, "mean_Å": 2.73}}, "charge_e": -0.94, "volume_Å³": 18.4, "moment_μB": 0.0}, "moving_most_across_the_top": "the guest", "at_the_end": {"neighbours": {"Ru": {"count": 8, "shortest_Å": 2.58, "mean_Å": 2.69}, "Ta": {"count": 4, "shortest_Å": 2.79, "mean_Å": 2.92}}, "charge_e": -1.0, "volume_Å³": 17.6, "moment_μB": 0.0}, "jump_Å": 2.77, "neighbours_left_behind": 6, "other_atoms_that_moved_over_1_Å": ["Ru 2.6", "Ru 2.5"], "band": [[0.0, 0.0], [0.1, 0.29], [0.1, 0.3], [0.2, 1.1], [0.6, 2.45], [1.3, 2.73], [2.0, 2.26], [2.5, 1.41], [2.6, 0.37], [2.7, 0.2], [2.8, -0.03]], "other_bands'_tops_eV": ["2.93", "3.04 (unfinished)", "3.32 (unfinished)", "3.58 (unfinished)", "3.85 (unfinished)"], "moved_with_spin": false, "rise_in_the_cell's_pressure_from_start_to_top_GPa": 1.17}}, {"cell": 3, "took_the_site_of_a_host_atom": "Ta", "solution_energy_eV": {"r²SCAN": -0.07, "PBEsol": -0.29, "RPBE": -0.09}, "barrier_eV": {"r²SCAN": 0.74, "PBEsol": 0.82, "RPBE": 0.65}, "top_over_the_element_eV": {"r²SCAN": 0.67, "PBEsol": 0.53, "RPBE": 0.56}, "end_over_start_eV": {"r²SCAN": 0.66, "PBEsol": 0.77, "RPBE": 0.62}, "log10_of_the_hop's_rate_per_s": {"100 °C": {"r²SCAN": 2.8, "PBEsol": 1.8, "RPBE": 4.1, "spread": 2.3}, "400 °C": {"r²SCAN": 7.6, "PBEsol": 7.0, "RPBE": 8.3, "spread": 1.3}}, "in_r²SCAN": {"start's_distance_from_the_void_Å": 2.1, "at_the_start": {"neighbours": {"Ru": {"count": 8, "shortest_Å": 2.58, "mean_Å": 2.73}, "Ta": {"count": 3, "shortest_Å": 2.56, "mean_Å": 2.62}}, "charge_e": -1.11, "volume_Å³": 17.6, "moment_μB": 0.0, "atoms_near": "Ta 2.43 -0.01 0.80; Ru -1.39 -2.12 -0.50; Ta -1.81 1.78 0.67; Ru 0.22 -0.84 -2.49; Ru -2.11 0.24 -1.62; Ta 0.69 1.77 -1.90; Ru 0.26 0.28 2.68; Ru 0.34 -2.07 1.72; Ru 1.04 2.36 0.96; Ru -2.06 -0.90 1.64; Ru 1.16 -2.68 -0.65"}, "host_atoms_displaced_over_1_Å_at_the_start": {"Ru": 13, "Ta": 6}, "rise_in_the_cell's_pressure_on_insertion_GPa": 2.52, "estimated_change_at_a_relaxed_volume_eV": {"solution_energy": -0.12, "barrier": -0.04}, "at_the_top": {"neighbours": {"Ru": {"count": 7, "shortest_Å": 2.51, "mean_Å": 2.81}, "Ta": {"count": 3, "shortest_Å": 2.46, "mean_Å": 2.74}}, "charge_e": -1.02, "volume_Å³": 19.3, "moment_μB": 0.0, "atoms_near": "Ta -0.76 2.32 0.28; Ru 0.40 -2.48 0.06; Ru 2.47 -0.63 -0.70; Ta 0.41 -0.79 -2.59; Ru -1.33 -1.48 1.93; Ru 2.13 1.37 1.20; Ru -2.17 0.92 -1.70; Ru -2.92 -0.13 0.46; Ta 1.23 -0.88 2.63; Ru 1.93 2.02 -1.24; Ru 0.21 1.66 2.90"}, "moving_most_across_the_top": "the guest", "at_the_end": {"neighbours": {"Ru": {"count": 7, "shortest_Å": 2.56, "mean_Å": 2.8}, "Ta": {"count": 3, "shortest_Å": 2.58, "mean_Å": 2.68}}, "charge_e": -1.05, "volume_Å³": 19.4, "moment_μB": 0.0}, "jump_Å": 3.47, "neighbours_left_behind": 8, "other_atoms_that_moved_over_1_Å": ["Ru 1.2", "Ru 1.1", "Ru 1.0"], "band": [[0.0, 0.0], [0.2, 0.1], [0.2, 0.64], [0.9, 0.69], [1.5, 0.47], [1.7, 0.43], [2.4, 0.76], [3.0, 0.47], [3.1, 0.32], [3.2, 0.63], [3.5, 0.61]], "band's_warnings": ["neb_end_point"], "other_bands'_tops_eV": ["1.09", "1.07 (unfinished)", "1.39 (unfinished)", "1.46 (unfinished)"], "moved_with_spin": false, "rise_in_the_cell's_pressure_from_start_to_top_GPa": 0.44}}, {"cell": 3, "solution_energy_eV": {"r²SCAN": -1.02, "PBEsol": -1.08, "RPBE": -0.98}, "barrier_eV": {"r²SCAN": 1.5, "PBEsol": 1.64, "RPBE": 1.45}, "top_over_the_element_eV": {"r²SCAN": 0.48, "PBEsol": 0.55, "RPBE": 0.47}, "end_over_start_eV": {"r²SCAN": 0.62, "PBEsol": 0.61, "RPBE": 0.61}, "log10_of_the_hop's_rate_per_s": {"100 °C": {"r²SCAN": -7.4, "PBEsol": -9.2, "RPBE": -6.7, "spread": 2.5}, "400 °C": {"r²SCAN": 1.9, "PBEsol": 0.9, "RPBE": 2.3, "spread": 1.4}}, "host_settled_by_eV": {"r²SCAN": 0.26}, "in_r²SCAN": {"start's_distance_from_the_void_Å": 0.6, "at_the_start": {"neighbours": {"Ru": {"count": 6, "shortest_Å": 2.55, "mean_Å": 2.73}, "Ta": {"count": 4, "shortest_Å": 2.53, "mean_Å": 2.7}}, "charge_e": -1.12, "volume_Å³": 18.2, "moment_μB": 0.0}, "host_atoms_displaced_over_1_Å_at_the_start": {"Ru": 6}, "rise_in_the_cell's_pressure_on_insertion_GPa": 2.2, "estimated_change_at_a_relaxed_volume_eV": {"solution_energy": -0.09, "barrier": -0.08}, "at_the_top": {"neighbours": {"Ru": {"count": 6, "shortest_Å": 2.52, "mean_Å": 2.77}, "Ta": {"count": 4, "shortest_Å": 2.58, "mean_Å": 2.79}}, "charge_e": -1.05, "volume_Å³": 19.3, "moment_μB": 0.0}, "moving_most_across_the_top": "Ru, 2.7 Å from the guest", "at_the_end": {"neighbours": {"Ru": {"count": 7, "shortest_Å": 2.6, "mean_Å": 2.67}, "Ta": {"count": 3, "shortest_Å": 2.56, "mean_Å": 2.86}}, "charge_e": -0.87, "volume_Å³": 17.9, "moment_μB": 0.0}, "jump_Å": 2.71, "neighbours_left_behind": 6, "other_atoms_that_moved_over_1_Å": ["Ru 1.9", "Ta 1.5", "Ta 1.1", "Ru 1.0", "Ru 1.0"], "band": [[0.0, 0.0], [0.1, 0.37], [0.3, 0.65], [1.1, 1.06], [1.4, 1.38], [1.6, 1.42], [1.9, 1.51], [2.4, 0.97], [2.6, 0.19], [2.7, 0.43], [2.7, 0.64]], "band's_warnings": ["neb_end_point"], "other_bands'_tops_eV": ["1.54", "1.56", "1.56", "2.09 (unfinished)", "2.18 (unfinished)"], "moved_with_spin": false, "rise_in_the_cell's_pressure_from_start_to_top_GPa": 0.88}}], "run_times": ["a search for paths on the learned potential PET-MAD-S 1.6 (101 atoms): 8,408 s on 16 vCPUs (AMD EPYC).", "r²SCAN relaxations and elastic bands in our DFT code, for a guest in a void, 12 runs (101 atoms): 59 to 144 s each on one H100.", "searches for saddles and their ends with a learned potential, and not DFT, 6 runs (101 atoms): 77 to 146 s each on one shared H100.", "searches for lower electronic states, and single points in r²SCAN, PBEsol and RPBE, in our DFT code, 7 runs (100 to 101 atoms): 64 to 175 s each on one H100.", "r²SCAN relaxation of an element's crystal in our DFT code (1 atoms): 10 s on 8 vCPUs (AMD EPYC).", "PBEsol relaxation of an element's crystal in our DFT code (1 atoms): 7 s on 8 vCPUs (AMD EPYC).", "RPBE relaxation of an element's crystal in our DFT code (1 atoms): 7 s on 8 vCPUs (AMD EPYC).", "searches for lower electronic states, and single points in r²SCAN, PBEsol and RPBE, in our DFT code, 3 runs (100 atoms): 1,865 to 2,236 s each on 16 vCPUs (AMD EPYC)."]}